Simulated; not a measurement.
{"formula": "Sr2In3Sn3", "space_group": "Pmmm", "property": "Mössbauer parameters", "of": {"nucleus": "119Sn"}, "method": {"name": "r²SCAN", "program": "dft", "known_error": "In our tests its isomer shifts missed 27 measured ones by 0.12 mm/s on average, and its splittings were typically a quarter off, and too large for tin(II)."}, "notes": ["The parameters are for atoms at rest. Velocities are for the γ ray of 23.87 keV. The splitting has the sign of eQVzz, for the excited level's tabulated quadrupole moment Q of −132 mb (Stone, IAEA, INDC(NDS)-0833, 2021). A site's number counts its element's sites in the structure's order.", "The isomer shift is against CaSnO₃ or SnO₂, from the density at the nucleus by a straight line that is fitted to the measured shifts of 27 sites. How well it ranks similar crystals hasn't been tested.", "Spin–orbit coupling is left out, which can move the gradients at and beside In and Sn. In our tests it moved some heavy elements' by next to nothing, and Bi's in Bi₂Se₃ by over half.", "The remaining notes are on the crystal's structure and ground state.", "r²SCAN puts grey tin, the reference for Sn, about 0.1 eV per atom too far below white tin, the metal (against the real difference in Mehl et al., arXiv:2010.07168). So a metal's formation energy can be about 0.1 eV too high for each Sn atom, as our fit to measured intermetallics also finds, with a wide scatter. That changes its energy above the hull only where elemental Sn is a competing phase."], "values": {"sites": {"Sn1": {"isomer_shift_mm_per_s": 2.47, "quadrupole_splitting_mm_per_s": -1.46, "Vzz_1e21_V_per_m2": 17.6, "asymmetry": 0.13, "Vzz_axis": "along b"}, "Sn2": {"isomer_shift_mm_per_s": 2.55, "quadrupole_splitting_mm_per_s": -1.51, "Vzz_1e21_V_per_m2": 17.5, "asymmetry": 0.49, "Vzz_axis": "along b"}, "Sn3": {"isomer_shift_mm_per_s": 2.53, "quadrupole_splitting_mm_per_s": -1.15, "Vzz_1e21_V_per_m2": 13.8, "asymmetry": 0.05, "Vzz_axis": "along a"}}, "mean_isomer_shift_mm_per_s": 2.52}, "structure": {"cell": {"a": 4.815, "b": 4.944, "c": 9.506}, "sites": [["Sr", "2q", 0, 0, 0.2516], ["In", "1e", 0, 0.5, 0], ["In", "2t", 0.5, 0.5, 0.2473], ["Sn", "1b", 0.5, 0, 0], ["Sn", "1d", 0.5, 0, 0.5], ["Sn", "1g", 0, 0.5, 0.5]], "relaxed_in": "r²SCAN", "starting_structure": "a calculated one, made by putting other elements into a structure from the Materials Project or the Crystallography Open Database and relaxing it with the learned potential PET-OMat"}, "ground_state": {"method": "r²SCAN", "program": "dft", "energy_above_hull_meV_per_atom": 92, "magnetic_order": "none"}, "notes_on_the_results": {"notes": ["At Sn2, a coarser mesh of k-points changes the quadrupole splitting by 0.07 mm/s.", "By Löwdin's projections, Sn1's valence shell holds 1.43 s and 2.50 p electrons, of which the p orbital along the axis of Vzz holds 0.69 electrons, and the two across it 0.90 each on average; Sn2's valence shell holds 1.47 s and 2.47 p electrons, of which the p orbital along the axis of Vzz holds 0.68 electrons, and the two across it 0.89 each on average; Sn3's valence shell holds 1.46 s and 2.45 p electrons, of which the p orbital along the axis of Vzz holds 0.70 electrons, and the two across it 0.87 each on average. These counts move charge from anions to cations, so they compare only between sites with like neighbours, and to about 0.03 electron. In our tests such counts followed large changes of a gradient, but not always those of about 10%. In a few test crystals an s electron was worth about +3.6 mm/s of shift, and a p electron −0.4."]}, "run_times": {"this_property": ["r²SCAN single point with electric field gradients, 2 runs (8 atoms): 12 s (810 k-points) and 25 s (1,764 k-points) on 16 vCPUs (AMD EPYC).", "r²SCAN single point (8 atoms, 392 k-points): 31 s on 4 vCPUs (AMD EPYC).", "Together these used 12 vCPU-minutes."]}}